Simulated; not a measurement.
{"step": "Ru(C2H5)Cl3* → Ru(C2H4)Cl3* + H*", "face": "RuAl(110)", "about": "Part of a network of reactions for the thermal atomic layer deposition of RuAl on itself. The slab was cut from the crystal at rev-vdW-DF2's lattice (a = 2.993 Å), and is 6.3 Å thick, with its lowest 50% of atoms held and Al and Ru outermost. In rev-vdW-DF2 its surface energy is 42% above that of the lowest face that was tried, (100), at chemical potentials midway between those of the film's equilibria with its two neighbouring solids. In rev-vdW-DF2's tests of this slab with Cl, CO and an adatom, a finer k-mesh than the energies' moved an energy of adsorption by up to 0.007 eV (0.4%), a wider cell (where the site was the same) by 0.01 eV (0.6%), and more held layers by 0.05 eV (2.7%), where the percentages are of those energies' mean size. The clean slab has no moment in rev-vdW-DF2, but r²SCAN+rVV10 has a magnetic state that is 1 meV an atom lower, which isn't used.", "method": "Plane-wave PAW DFT in our DFT code. rev-vdW-DF2 made the structures and vibrations, from starts that learned potentials proposed, and r²SCAN+rVV10, optB88-vdW and RPBE are single points on those structures. optB88-vdW is close kin to rev-vdW-DF2, so their agreement shows little, and RPBE has no dispersion, so it binds large fragments too weakly. A star marks what is adsorbed. Each fragment is alone in its cell on a clean face, where a film that grows is crowded and rough. Energies are electronic, with no zero-point energy unless they say so. The slab is Al32Ru32, with its lowest 32 atoms held, in a cell of 1.01 nm² by 22.5 Å, with a dipole correction. Its k-mesh is 2×2 shifted for structures and 3×3 for energies, which are extrapolated from a Gaussian smearing of 0.2 eV. Each energy had a search for lower electronic states. rev-vdW-DF2's also tested for a magnet, and the other methods have spin only where it found one. Wavenumbers are with the slab held still, so by the reduced mass the stretch of a bond to one of its atoms is too low, by up to about half where that atom is much the lighter. Reactants and products are each at their lowest found, and apart, from runs that aren't among those timed here. Atoms count as bonded within 1.22 times the sum of their covalent radii plus 0.1 Å, and hollows of different stacking aren't told apart.", "search": "The learned potential PET-MAD began 18 scans and 40 guesses with the bonds half made, and refined the lowest, which it also tried at 24 other places. Another learned potential climbed from 32 copies of the lowest tops. DFT tried 3 of the lowest paths, and a lower one may exist. Moves between sites and conformers are taken to be faster than the step. One calculator jumped between all these structures, which is the likely cause of any warning on its trajectory's energy.", "known_errors": ["Against 15 barriers of small molecules on Ru, Rh, Ir and NiAl, derived from measurements (three are those of functionals that match molecular beams, one of them RPBE), the mean absolute error was 0.41 eV (46% of the mean size) in rev-vdW-DF2, 0.50 (55%) in r²SCAN+rVV10, 0.35 (39%) in optB88-vdW and 0.16 (18%) in RPBE. On average rev-vdW-DF2 put the 7 from the gas 0.56 eV (77%) too low, the 5 splittings on the surface 0.29 eV (31%) too low and the 3 recombinations 0.28 eV (22%) too high. In rev-vdW-DF2, 29 differences between them of over 0.2 eV (0.87 on average) were 58% off, and 86% had the right sign. So rev-vdW-DF2 missed our pass mark (0.2 eV and 25%, with differences under 50% off and 85% right in sign). RPBE met it. Trends between faces are barely tested. No measured case had a halogen, a precursor or a large ligand, or was on Mo or a silicide.", "In all 26 whole reactions that were checked against tabulated enthalpies (of metal halides, carbonyls and RuO₄), all four methods put the way from the gaseous precursor to the film too far uphill, by a mean 1.6 to 1.9 eV a molecule (47% to 57% of the mean size). Their spread doesn't show this error, and how it's shared among the steps is unknown.", "A random 162 steps were searched again on PET-MAD alone, about three times as hard and from another seed. In rev-vdW-DF2 its top was over 0.1 eV lower (about 14% of a typical barrier) in 24, and that much higher in 11. Only 10 of the lower ones were converged saddles that lead to the products, and those were at most 0.5 eV lower.", "As a test of the program alone, VASP made r²SCAN+rVV10 single points on the same structures for 1099 steps of smaller fragments without spin. Its barriers differed from our DFT code's by a mean 0.004 eV (0.6% of their mean size), and by at most 0.03."], "outcome": "The top is a saddle that was converged on DFT's forces, with a negative curvature along its mode. DFT relaxations from its two sides gave the structures before and after it. Those could stop at 0.05 eV/Å, so either may be a shelf and no true minimum.", "top_above_the_reactants_eV": {"rev-vdW-DF2": 0.59, "r²SCAN+rVV10": 0.49, "optB88-vdW": 0.77, "RPBE": 0.95, "range": "0.46 eV, 66% of their mean size (0.28 eV without RPBE)"}, "reaction_energy_eV": {"rev-vdW-DF2": -0.26, "r²SCAN+rVV10": -0.35, "optB88-vdW": -0.18, "RPBE": -0.1, "range": "0.25 eV, 112% of their mean size (0.17 eV without RPBE)", "signs": "agree"}, "rates": {"about": "By transition-state theory, at kT/h over the highest in free energy of the top and the two sides, with no tunnelling, diffusion or count of equivalent paths. Where two fragments meet, a constant is per site, and is to be multiplied by both coverages. The adsorbate's atoms vibrate harmonically on a rigid slab, with imaginary modes and those under 50 cm⁻¹ raised to that, which understates the entropy of what is loosely bound.", "°C": [200, 300, 400], "forward": {"rev-vdW-DF2_zero_point_change_to_the_top_eV": -0.18, "rev-vdW-DF2_prefactor_over_the_top_at_300_°C_per_s": "2.9e+12", "log10_rate_constant_per_s": {"rev-vdW-DF2": [8.1, 8.9, 9.5], "r²SCAN+rVV10": [9.1, 9.8, 10.2], "optB88-vdW": [6.1, 7.3, 8.1], "RPBE": [4.3, 5.8, 6.8], "range": [4.8, 4.0, 3.4], "range_without_RPBE": [3.0, 2.5, 2.1]}}, "backward": {"rev-vdW-DF2_zero_point_change_to_the_top_eV": -0.08, "rev-vdW-DF2_prefactor_over_the_top_at_300_°C_per_s": "9.0e+12", "log10_rate_constant_per_s": {"rev-vdW-DF2": [4.7, 6.2, 7.3], "r²SCAN+rVV10": [4.7, 6.2, 7.3], "optB88-vdW": [3.6, 5.3, 6.5], "RPBE": [2.5, 4.4, 5.7], "range": [2.2, 1.8, 1.6], "range_without_RPBE": [1.1, 0.9, 0.8]}}}, "in_rev-vdW-DF2": {"apart": {"Ru(C2H5)Cl3*": "Ru to 1 Al and 2 Ru; C to 1 Ru; H to 1 Ru; Cl to 1 Ru (×3)", "Ru(C2H4)Cl3*": "Ru to 1 Al and 3 Ru; C to 1 Ru (×2); Cl to 1 Ru (×3)", "H*": "H to 2 Ru"}, "along_the_path": {"before": {"eV_against_the_top_on_the_structures_mesh": -0.38, "parting_C5–H8_Å": 1.14, "bonded": "Ru to 2 Al and 2 Ru; C to 1 Ru; H to 1 Ru; Cl to 1 Al and 2 Ru; Cl to 2 Ru; Cl to 1 Ru"}, "top": {"eV_against_the_top_on_the_structures_mesh": 0.0, "parting_C5–H8_Å": 1.57, "bonded": "Ru to 2 Al and 2 Ru; C to 1 Ru (×2); H to 1 Ru (×2); Cl to 1 Al and 2 Ru; Cl to 2 Ru; Cl to 1 Ru"}, "after": {"eV_against_the_top_on_the_structures_mesh": -0.62, "parting_C5–H8_Å": 2.56, "bonded": "Ru to 2 Al and 2 Ru; C to 1 Ru (×2); H to 1 Ru; H to 2 Ru; Cl to 1 Al and 2 Ru; Cl to 2 Ru; Cl to 1 Ru"}}, "at_the_top": {"bonds_to_the_slab_Å": {"Ru1–Al(s)": [2.45, 2.68], "Ru1–Ru(s)": [2.79, 2.82], "C2–Ru(s)": [2.3], "H4–Ru(s)": [1.9], "C5–Ru(s)": [2.29], "H8–Ru(s)": [1.65], "Cl9–Ru(s)": [2.53, 2.55], "Cl9–Al(s)": [2.69], "Cl10–Ru(s)": [2.47, 2.5], "Cl11–Ru(s)": [2.48]}, "own_bonds_Å": {"Ru1–C2": 2.08, "C2–H4": 1.18, "C2–C5": 1.5, "Ru1–Cl9": 2.45, "Ru1–Cl10": 2.58, "Ru1–Cl11": 2.41}, "bader_charge_e": -1.94, "bader_charges_e": {"Ru1": -0.03, "C2": -0.24, "C5": -0.13, "Cl9": -0.52, "Cl10": -0.48, "Cl11": -0.49}, "work_function_eV": {"clean": 4.91, "with_it": 4.59}, "d_band_centre_of_the_bonded_atoms_when_clean_eV": -0.83, "largest_move_of_a_slab_atom_Å": 0.29, "wavenumbers_cm-1": "799i 80 92 95 131 152 160 174 176 188 192 202 225 241 293 315 335 416 447 522 661 947 997 1033 1124 1183 1378 1392 1904 2166 2718 2932 2971", "structure_Å": "Ru1 0.00 0.00 1.94; C2 -0.84 1.88 2.23; H3 -1.12 1.50 3.25; H4 -1.93 2.06 1.83; C5 -0.09 3.17 2.30; H6 0.70 3.13 3.06; H7 -0.73 4.04 2.55; H8 1.16 3.56 1.43; Cl9 2.37 0.63 2.09; Cl10 0.96 -2.39 2.15; Cl11 -2.19 -0.94 2.33; Al(s) 1.01 1.39 -0.11; Al(s) -0.70 -1.04 -0.17; Ru(s) -1.52 1.47 0.07; Ru(s) 1.94 -1.08 0.25; Ru(s) 0.19 3.83 0.12; Ru(s) 3.63 1.33 0.02; Ru(s) 0.27 -3.45 0.03; Ru(s) -3.26 -1.03 0.09"}}, "run_times": ["a search for a fragment's poses with the learned potential PET-MAD (75 atoms): 973 s on 16 vCPUs (Intel Xeon).", "a search for a step's saddles with the learned potential PET-MAD (75 atoms): 877 s on 16 vCPUs (Intel Xeon).", "rev-vdW-DF2 search for a saddle and its ends in our DFT code, with the learned potential PET-MAD choosing the steps, 2 runs (75 atoms): 239 to 1,689 s each on 16 vCPUs (Intel Xeon).", "rev-vdW-DF2 relaxation of a slab in our DFT code (64 atoms): 22 s on 16 vCPUs (AMD EPYC).", "rev-vdW-DF2 single point on a slab in our DFT code, with a search for lower electronic states, 3 runs (64 to 75 atoms): 40 to 566 s each on 16 vCPUs (Intel Xeon).", "r²SCAN+rVV10 single point on a slab in our DFT code, with a search for lower electronic states, 2 runs (64 to 75 atoms): 60 to 132 s each on 16 vCPUs (AMD EPYC).", "optB88-vdW single point on a slab in our DFT code, with a search for lower electronic states, 2 runs (64 to 75 atoms): 37 to 61 s each on 16 vCPUs (AMD EPYC, Intel Xeon).", "RPBE single point on a slab in our DFT code, with a search for lower electronic states, 2 runs (64 to 75 atoms): 22 to 25 s each on 16 vCPUs (AMD EPYC, Intel Xeon).", "searches for saddles and their ends with a learned potential, and not DFT (75 atoms): 16 s on one shared H100.", "rev-vdW-DF2 force constants of an adsorbate by finite differences in our DFT code, 2 runs (75 atoms): 318 to 387 s each on 16 vCPUs (AMD EPYC)."]}